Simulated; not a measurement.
{"formula": "K3As", "space_group": "P6_3/mmc", "property": "band gap under pressure", "method": {"name": "r²SCAN+rVV10, from cells of slightly less and more volume with the shape and atoms relaxed, at 0 K", "program": "dft", "known_error": "In our tests of r²SCAN on nine mostly stiff crystals without moments, the gap's dE/d ln V was on average 1.0 eV from the measured one and its dE/dP 7 meV per GPa, though a soft crystal's error per GPa can be many times that."}, "caution": "The crystal's structure or ground state is in some doubt; see the notes after the results.", "values": {"gap_slope_with_pressure_meV_per_GPa": 88.9, "gap_slope_with_log_volume_eV": -1.38, "least_direct_gap_slope_with_log_volume_eV": -1.72, "hydrostatic_bulk_modulus_GPa": 15.5}, "structure": {"cell": {"a": 5.748, "c": 10.164}, "sites": [["K", "2b", 0, 0, 0.25], ["K", "4f", "1/3", "2/3", 0.5816], ["As", "2c", "1/3", "2/3", 0.25]], "relaxed_in": "r²SCAN+rVV10", "starting_structure": "a measured one from the Crystallography Open Database"}, "ground_state": {"method": "r²SCAN+rVV10", "program": "dft", "energy_above_hull_meV_per_atom": 0, "band_gap_eV": 0.5, "magnetic_order": "none"}, "notes_on_the_results": {"notes": ["With 2% less and more volume (steps of 0.02 in ln V), and the shape and atoms relaxed, the pressure changes by +0.32 and −0.30 GPa, which is a bulk modulus of 15.5 GPa. Each 1% of volume changes a by 0.32% and c by 0.36%.", "The r²SCAN+rVV10 gap changes by +27 meV when squeezed and by −28 meV when stretched, so dE/d ln V is −1.38 eV and dE/dP is 88.9 meV per GPa.", "The least direct gap changes by +35 meV when squeezed and by −34 meV when stretched, so its dE/d ln V is −1.72 eV and its dE/dP is 111.2 meV per GPa.", "The remaining notes are on the crystal's structure and ground state.", "At its size, the gap in r²SCAN+rVV10 is typically 20 to 40% too narrow, by our tests, and can be under half the real one."]}, "run_times": {"this_property": ["r²SCAN+rVV10 relaxation in a fixed cell, 5 runs (8 atoms, 196 k-points): from 6 s (1 step) to 10 s (2 steps) on 16 vCPUs (AMD EPYC), summing to 39 s.", "r²SCAN+rVV10 single point with band energies, 3 runs (8 atoms, bands at 35 k-points): from 8 s (81 k-points) to 11 s (108 k-points) on 4 vCPUs (AMD EPYC), summing to 29 s.", "Together these used 12 vCPU-minutes."]}}